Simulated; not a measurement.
{"formula": "Os", "space_group": "P6_3/mmc", "property": "the elastic constants, and the bulk, shear and Young's moduli", "method": {"name": "small strains, starting from the crystal as relaxed in r²SCAN+D3", "program": "our DFT code", "run_in": "r²SCAN+D3", "as_run": ["Our DFT code strained the relaxed crystal, in r²SCAN+D3."], "in_general": "The cell is strained slightly along each independent direction, its atoms are relaxed, and the elastic constants are read from the stresses, in the ground state's own method and magnetic order. The moduli are Hill's means for a dense polycrystal at 0 K. They say how a perfect crystal gives at first, and nothing of when it yields or breaks. Our DFT code, VASP or ABINIT gives the forces and stresses, and our own scripts fit the constants to them. Outside our DFT code they also relax the atoms, and they correct VASP's stress for its cutoff."}, "notes": ["Our DFT code strained the relaxed crystal, in r²SCAN+D3."], "values": {"bulk_modulus_in_GPa": 441, "shear_modulus_in_GPa": 288, "Young's_modulus_in_GPa": 710}, "structure": {"cell": {"a": 2.73, "c": 4.307}, "sites": [["Os", "2c", "1/3", "2/3", 0.25]], "relaxed_in": "r²SCAN+D3", "starting_structure": "a measured one from the Crystallography Open Database"}, "notes_on_the_results": {"notes": ["Elastic constants in GPa (atoms relaxed under strains of about 2%, x along a and y in the plane of a and b): C₁₁ = 808, C₁₂ = 245, C₁₃ = 238, C₃₃ = 911, C₄₄ = 281.", "A polycrystal, by Hill's mean: bulk modulus 441 GPa, shear modulus 288 GPa, Young's modulus 710 GPa, Poisson's ratio 0.23."]}, "run_times": {"this_calculation": ["Our DFT code, r²SCAN+D3 relaxation in a fixed cell for the elastic constants, 4 runs (2 atoms, 17,100 k-points): from 7 s (1 step) to 97 s (3 steps) on 16 vCPUs, summing to 2.4 min."]}}